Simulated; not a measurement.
{"formula": "Cu2CdSiTe4", "space_group": "I-42m", "property": "point defect", "of": {"defect": "In on Cd's site"}, "method": {"name": "HSE06 supercell at one k-point, with the atoms held where r²SCAN+rVV10 left them after a search in PBEsol, and corrected for its size", "program": "VASP 6.6.1, with our DFT code for the band gap and the permittivities, and pydefect 0.10.1 for the correction", "known_error": "Twenty donors' levels were 0.13 eV from measured ones on average, but the eight deeper than 0.1 eV were 0.3 off and the worst 1.2."}, "notes": ["Charges from +1 to −1 were calculated, in a supercell of 48 atoms whose images lie 11.3 Å apart. There, at one mean-value k-point, away from Γ, VASP relaxed ten defect structures with PBEsol, and then, with r²SCAN+rVV10, the best at each charge that the defect held. A relaxation stops, often at its first step in the second functional, once it is predicted to gain under 4 meV more in the first or 8 meV in the second, and that gain is counted. One that runs out of steps may have up to 50 meV left. The size correction (after Kumagai and Oba) uses a static permittivity of 12.4 to 12.6 by axis.", "Only the nearest neighbours are listed, so longer bonds may be left out.", "The remaining notes are on the crystal's structure and ground state.", "r²SCAN+rVV10 puts Cu's and Ag's filled d levels too high, so such a compound's gap is typically 0.6 to 1.1 eV too narrow, and can close.", "With spin–orbit coupling a gap in r²SCAN+rVV10 is usually too narrow, so it needn't be nearer the real one than the gap without."], "caution": "Some of these results are doubtful; see the notes after them.", "values": {"host_band_gap_eV": 1.29, "stable_charges": [1, 0, -1], "transition_levels": [{"charges": "+1/0", "above_valence_band_eV": 1.15, "below_conduction_band_eV": 0.15}, {"charges": "0/-1", "above_valence_band_eV": 1.21, "below_conduction_band_eV": 0.09}]}, "structure": {"cell": {"a": 6.116, "c": 11.785}, "sites": [["Cu", "4d", 0, 0.5, 0.25], ["Cd", "2a", 0, 0, 0], ["Si", "2b", 0, 0, 0.5], ["Te", "8i", 0.2299, 0.2299, 0.3652]], "relaxed_in": "r²SCAN+rVV10", "starting_structure": "a calculated one from the Materials Project"}, "ground_state": {"method": "r²SCAN+rVV10", "program": "our DFT code", "energy_above_hull_meV_per_atom": 8, "magnetic_order": "none"}, "notes_on_the_results": {"notes": ["VASP then ran HSE06 on four of the defect's structures and on the perfect cell, with the atoms held. Those are the states that were stable in r²SCAN or might become so, and the hybrid hasn't tested any other charge. The valence-band top is the perfect cell's highest level, moved by r²SCAN's step from its k-point to the true top, and the gap of 1.3 eV is HSE06's by our DFT code. These values leave out spin–orbit coupling, which narrows the ground state's gap by 0.17 eV.", "As the Fermi level rises through the gap, the defect's charge goes from +1 to 0, then −1. (+1/0) lies 1.15 eV above the valence-band top and 0.15 eV below the conduction-band bottom. (0/−1) lies 1.21 eV above the valence-band top and 0.09 eV below the conduction-band bottom.", "Counting from the valence-band top, the study from r²SCAN+rVV10's energies, in the same gap, has (+1/0) at 1.14 eV; (0/−1) at 1.22 eV.", "At a charge of +1, it has 4 Te at 2.82 Å, where Cd had 4 Te at 2.83 Å. At a charge of 0, with one unpaired electron and 35% of the atoms' spin on one In, it has 4 Te at 2.93 to 2.96 Å, where Cd had 4 Te at 2.83 Å. At a charge of −1, it has 2 Cu at 2.93 to 3.03 Å, 4 Te at 2.96 to 3.42 Å and 1 Si at 3.32 Å, where Cd had 4 Te at 2.83 Å (of which 1 Te is now 4.08 Å away), and lies 1.6 Å off the site.", "The charge 0 is stable by only 0.03 eV, which is within this method's error, so it may not be stable at all. The level (0/−1) lies so near the conduction-band bottom that the charge −1 may not be stable."]}, "run_times": {"this_property": ["Our DFT code, r²SCAN single point, 2 runs (8 atoms): 11 s (75 k-points) and 17 s (200 k-points) on 4 vCPUs (Intel Xeon).", "Our DFT code, r²SCAN single point with band energies, 3 runs (8 atoms, 5×5×5 k-mesh): from 7 s (bands at 4 k-points) to 17 s (bands at 70 k-points) on 4 vCPUs (AMD EPYC), summing to 32 s.", "Our DFT code, HSE06 single point with band energies (8 atoms, 75 k-points, bands at 3 k-points): 75 s on 16 vCPUs (Intel Xeon).", "Our DFT code, r²SCAN DFPT Γ-point phonons, permittivity and Born charges with their ground state (8 atoms, 200 k-points, further k-points of its own for the field's response): 4.3 min on 4 vCPUs (Intel Xeon 6975P-C).", "pydefect, finite-size charge corrections, 14 runs: 2 to 3 s each on 4 vCPUs, summing to 31 s.", "Its runs, timed or not, include those on the perfect crystal, and the semilocal search for the defect's structures."]}}